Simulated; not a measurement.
{"material": "amorphous Nb₂₇Te₇₃ oxide", "nominal_atomic_percent": {"Nb": 8.61, "O": 68.1, "Te": 23.29}, "how_its_cells_were_made": "The learned potential PET-MAD-S 1.6 cooled 6 melts of about 98 atoms (starting temperature 3200 to 3600 K) at 70 to 79 K/ps, with its pressure corrected to DFT's, to 45% of their starting temperature, and then to 300 K in a few ps. VASP, in r²SCAN+rVV10 without spin, then relaxed each glass's atoms and volume at 0 K. Springs kept the hot anions from pairing. So fast a quench leaves more disorder than a real glass has, and the composition may really crystallise or unmix.", "cell": "Number 6 of 6. One cell's values scatter about the glass's.", "atoms_in_the_cell": {"Nb": 8, "O": 66, "Te": 23}, "structure": {"method": "A learned potential's quench, last relaxed in r²SCAN+rVV10 by our DFT code.", "cubic_cell_side_angstrom": 11.348, "positions_angstrom": {"Nb": [[8.73, 1.88, 8.52], [2.08, 8.25, 3.16], [3.23, 5.26, 3.69], [8.04, 8.6, 3.65], [0.81, 3.37, 1.66], [2.53, 10.67, 1.02], [7.99, 0.75, 2.48], [2.84, 8.15, 8.62]], "O": [[1.71, 0.22, 5.35], [5.84, 9.27, 0.53], [2.95, 8.89, 1.18], [3.73, 5.21, 11.12], [8.91, 7.23, 10.6], [0.92, 4.6, 11.34], [0.53, 2.19, 3.28], [1.37, 9.18, 9.62], [8.52, 4.51, 4.12], [3.99, 8.09, 10.16], [3.85, 7.07, 7.41], [1.99, 6.5, 9.42], [1.74, 6.7, 4.66], [10.65, 11.04, 5.88], [4.87, 3.11, 6.22], [3.84, 9.72, 7.99], [0.06, 7.19, 11.03], [8.02, 0.59, 6.86], [7.03, 6.89, 4.5], [1.78, 4.79, 2.52], [4.21, 2.38, 10.61], [6.44, 0.47, 3.56], [6.65, 9.8, 7.97], [8.07, 9.37, 5.48], [0.15, 2.17, 0.34], [3.44, 6.89, 2.75], [9.43, 0.65, 1.12], [2.56, 2.41, 1.51], [6.96, 2.75, 7.94], [10.18, 9.67, 10.84], [1.34, 7.98, 7.26], [9.52, 3.38, 6.98], [8.6, 10.28, 2.96], [9.92, 5.79, 8.55], [7.93, 0.79, 9.79], [6.07, 3.9, 0.19], [8.45, 5.07, 0.73], [0.6, 10.97, 1.16], [10.32, 0.79, 8.27], [5.3, 10.89, 5.83], [4.03, 0.22, 1.7], [2.58, 0.17, 10.69], [2.48, 3.9, 5.02], [3.76, 8.65, 4.89], [7.87, 7.4, 7.96], [3.86, 1.67, 3.93], [6.93, 4.94, 6.35], [2.09, 10.3, 3.05], [9.21, 1.66, 3.79], [3.13, 3.71, 8.81], [9.43, 7.38, 4.02], [0.85, 2.19, 6.86], [6.29, 6.76, 10.36], [9.55, 3.17, 9.52], [4.45, 5.91, 5.09], [0.79, 9.02, 4.67], [5.37, 11.04, 9.97], [7.97, 7.73, 1.78], [3.26, 1.01, 8.21], [0.7, 7.71, 2.27], [4.46, 4.13, 2.88], [6.83, 0.28, 0.94], [7.46, 2.69, 2.11], [6.12, 9.05, 3.6], [0.27, 5.26, 6.49], [10.44, 4.01, 2.4]], "Te": [[4.32, 2.13, 2.08], [0.43, 10.83, 4.15], [10.96, 8.44, 9.67], [7.0, 10.52, 10.79], [6.92, 4.42, 1.75], [3.13, 2.3, 5.65], [9.4, 6.72, 1.07], [4.93, 7.54, 5.87], [10.79, 0.42, 11.24], [0.58, 0.37, 7.19], [10.34, 3.14, 4.11], [5.13, 11.13, 7.98], [10.87, 4.2, 8.04], [8.41, 5.94, 5.35], [4.69, 4.15, 9.89], [4.97, 10.51, 4.05], [8.38, 10.13, 7.16], [6.75, 3.07, 6.11], [5.13, 7.57, 0.24], [8.0, 6.11, 9.22], [2.54, 1.95, 9.65], [0.36, 7.12, 5.9], [1.88, 6.21, 11.29]]}}, "density": {"method": "The volume that VASP's r²SCAN+rVV10 gave after the learned potential's quench.", "known_error": "It was 4% from the measured density (root mean square) in 45 oxide glasses and dense films.", "g_per_cm3": 5.38}, "thermal_conductivity": {"method": "Calculated by the harmonic theory of Allen and Feldman, in r²SCAN+rVV10 without spin, by our plane-wave PAW DFT code. That relaxed the cell's atoms again at its volume, to 0.003 eV/Å, and found its force constants by perturbation theory, at 500 eV and Γ. They were interpolated to 4×4×4 wavevectors, with the long-ranged forces of the Born charges. A mode's diffusivity sums its couplings to the others by the heat flux, and we gave that sum's delta function a Gaussian's standard deviation of 0.99 meV, which is four spacings of the lower half of the modes. The modes have Bose–Einstein statistics, and the structure is frozen at every temperature. Anharmonicity, the long free paths of sound waves, any electrons' heat and a film's interfaces are left out.", "known_error": "It usually reads low, and it failed its check on films. For about 55 bulk oxide glasses at room temperature, it gave a median 0.8 of the measured value, and 0.65 to 1.1 for eight in ten. About a quarter of those were measured as diffusivities, which we multiplied by our own heat capacities. For 19 oxide and nitride films the median was 0.8 too, but that range was 0.5 to 1.6, and it predicted the changes between one laboratory's films no better than assuming none. In–Zn and In–Ga–Zn oxides read 0.45 to 0.75, and no oxide of Hf or Zr could be checked. Other temperatures are nearly unchecked, and the cold values can be much lower still, as Si₃N₄'s was at 100 K.", "cautions": ["Some of these results are doubtful; see the notes after them."], "at_300_k_w_per_m_k": 0.589, "along_x_y_and_z_at_300_k_w_per_m_k": [0.562, 0.672, 0.532], "by_temperature_w_per_m_k": {"100 K": 0.34, "150 K": 0.436, "200 K": 0.504, "250 K": 0.553, "300 K": 0.589, "400 K": 0.636, "500 K": 0.663, "600 K": 0.679}, "notes_on_the_results": {"cautions": ["In this cell, some interpolated modes away from Γ are imaginary, and are left out."]}}, "dielectric_response": {"method": "Perturbation theory in r²SCAN+rVV10 by our DFT code, on a shifted 2×2×2 mesh, with the ions' part from the harmonic modes at Γ. One soft mode can dominate that part in a cell.", "known_error": "These weren't themselves checked against measurements. In 356 oxide cells both constants were a median 2% above those of a method in VASP, whose static constant erred by about 25% against measured oxides. That one was 1.6 to 1.8 times too high for five of nine films with much La or Zr, and only 0.4 to 0.6 of the four highest measured constants, those of Nb₂O₅, SrTa₂O₆, LaLuO₃ and a bismuth borate.", "electronic_dielectric_constant": 4.77, "static_dielectric_constant": 27.1, "mean_born_charges_e": {"Nb": 6.64, "O": -2.38, "Te": 4.51}}, "run_times": ["r²SCAN+rVV10 relaxation, perturbation theory with a field and Allen–Feldman sums in our DFT code (97 atoms): 622 s on 16 vCPUs (AMD EPYC)."]}